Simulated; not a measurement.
{"formula": "CuMoTeO6", "space_group": "P-42_1m", "property": "electric field gradients and quadrupole couplings", "method": {"name": "r²SCAN+U+rVV10 (U = 3 eV on Cu and 2.7 eV on Mo)", "program": "dft", "known_error": "In our tests on 74 crystals, none a known magnet or with a U, 83 quadrupole couplings lay typically 10% from the measured ones, but small ones can be far off, and in four salts with nearly degenerate d orbitals Fe's Mössbauer splittings were mostly 1.6 to 3 times too large."}, "notes": ["The gradients are for atoms at rest. Vzz is the tensor's principal value of largest size. A coupling is the size of eQVzz/h, for the isotope's tabulated quadrupole moment Q (Stone, IAEA, INDC(NDS)-0833, 2021). A site's number counts its element's sites in the structure's order.", "Spin–orbit coupling is left out, which can move the gradients at and beside Te. In our tests it moved some heavy elements' by next to nothing, and Bi's in Bi₂Se₃ by over half.", "The gradients are those of the magnetic state, whose order, uneven filling of the orbitals or slight distortion can give a site a gradient or an asymmetry that the structure's symmetry forbids. Where it makes a site's atoms differ, the largest is given. An NQR line leaves out the hyperfine field of that order, which would split it.", "The remaining notes are on the crystal's structure and ground state.", "In our tests on ten oxides and oxychlorides of divalent Cu, the gap in r²SCAN with a U missed measured ones by 0.4 eV on average, and was from 1.0 too narrow to 0.4 too wide.", "r²SCAN+U+rVV10 can choose the wrong magnetic order, or give one to a crystal that really has none."], "caution": "Some of these results are doubtful; see the notes after them.", "structure": {"cell": {"a": 5.136, "c": 8.761}, "sites": [["Cu", "2a", 0, 0, 0], ["Mo", "2c", 0, 0.5, 0.3161], ["Te", "2c", 0, 0.5, 0.7578], ["O", "4e", 0.1907, 0.6907, 0.4313], ["O", "4e", 0.2824, 0.7824, 0.7923], ["O", "4e", 0.3033, 0.8033, 0.0959]], "relaxed_in": "r²SCAN+U+rVV10 (U = 3 eV on Cu and 2.7 eV on Mo)", "starting_structure": "a calculated one from the Open Quantum Materials Database"}, "values": {"sites": {"Cu": {"Vzz_1e21_V_per_m2": -25.5, "asymmetry": 0.0, "Vzz_axis": "along c", "isotope": "63Cu", "quadrupole_coupling_size_MHz": 136, "highest_NQR_line_MHz": 67.9}, "Mo": {"Vzz_1e21_V_per_m2": -7.71, "asymmetry": 0.97, "isotope": "95Mo", "quadrupole_coupling_size_MHz": 4.1, "highest_NQR_line_MHz": 1.09}, "Te": {"Vzz_1e21_V_per_m2": -47.6, "asymmetry": 0.5}, "O1": {"Vzz_1e21_V_per_m2": -0.9, "asymmetry": 0.55, "isotope": "17O", "quadrupole_coupling_size_MHz": 0.558, "highest_NQR_line_MHz": 0.159}, "O2": {"Vzz_1e21_V_per_m2": 6.96, "asymmetry": 0.3, "isotope": "17O", "quadrupole_coupling_size_MHz": 4.31, "highest_NQR_line_MHz": 1.27}, "O3": {"Vzz_1e21_V_per_m2": 9.51, "asymmetry": 0.8, "isotope": "17O", "quadrupole_coupling_size_MHz": 5.89, "highest_NQR_line_MHz": 1.61}}}, "ground_state": {"method": "r²SCAN+U+rVV10", "program": "dft", "energy_above_hull_meV_per_atom": 58, "magnetic_order": "ferromagnetic", "kind_of_order_is_decided_in_this_method": false}, "notes_on_the_results": {"notes": ["By Löwdin's projections, Cu's d orbitals hold 9.21 electrons, and dxy + dx²−y² − (dxz + dyz)/2 − dz² is −0.74, with z along the axis of Vzz. These counts move charge from anions to cations, so they compare only between sites with like neighbours, and to about 0.03 electron. A positive imbalance makes Vzz more positive, but uneven p orbitals, which aren't counted, often outweigh it.", "Where the asymmetry is near 1, Vzz's sign and axis say little.", "The remaining notes are on the crystal's structure and ground state.", "The magnetic order is undecided, since the lowest states are too close to rank with confidence.", "The electrons with a U may settle in several states, and this is the lowest that a search found in this cell."]}, "run_times": {"this_property": ["r²SCAN+U+rVV10 single point with electric field gradients (18 atoms, 200 k-points, spin-polarised): 24 s on 16 vCPUs (AMD EPYC).", "r²SCAN+U+rVV10 single point (18 atoms, 200 k-points, spin-polarised): 37 s on 16 vCPUs (AMD EPYC).", "Together these used 16 vCPU-minutes."]}}